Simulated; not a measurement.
{"material": "amorphous Y₂O₃", "defect": "Be in place of Y", "method": "These results are calculated by density functional theory, in the hybrid HSE06 unless a key names another functional. The film is modelled by 6 periodic cells, with no surface, which were chosen from 12 for a low energy and a wide gap. First the learned potential PET-MAD-S 1.6 quenched them from the melt at about 600 K/ps, with springs to keep hot anions from pairing. r²SCAN then aged each by keeping whichever of over 100 local disturbances lowered it, and r²SCAN+rVV10 relaxed it to zero stress. Plain r²SCAN then relaxed its atoms once more. Each site is a random Y atom of a cell. The film only relaxes about the defect, and isn't melted or annealed with it, so an impurity that was there during growth may be bonded otherwise. Our plane-wave PAW DFT code relaxed each charge at fixed volume and spin, first in r²SCAN (500 eV) from distorted starts and from the neighbouring charges' structures, and then in HSE06 (450 eV) from the best of those, at the k-point (¼, ¼, ¼), with Γ too for the band edges. Spin–orbit coupling and zero-point motion are left out. Charged cells have Kumagai and Oba's correction, and vertical levels that of Gake et al., both in our own code, with the film's dielectric constants from perturbation theory in r²SCAN, at Γ in one to three of its cells.", "known_error": "In our tests, mostly on vacancies, H and main-group guests in oxides and nitrides, a site's thermodynamic level in HSE06 moved by 0.05 eV in VASP at the same structures (root mean square), by 0.2 in a cell four times as large, and by 0.2 with 60% more starts, which moved a mean of six sites by 0.1. Most hardly moved, and a few by 1 eV or more. Those starts moved HSE06's vertical levels by 0.4 eV, and formation energies in both HSE06 and r²SCAN by 0.2, apart from two sites in Si₃N₄. Where we compared them, HSE06's gaps of such cells lay from about 1.5 eV under measured ones (SiO₂ and AlN) to about 1 over (Nb₂O₅), so whether a level near an edge is in a real film's gap isn't settled.", "check_against_measurements": "In HSE06, eleven vertical levels in amorphous oxides were 0.9 eV from measured absorption, photoemission and detrapping energies (root mean square), which misses our bar of 0.6, though an absorption also has the attraction that these leave out. The error in a change was 1.2 eV, against 2.1 for predicting none. HSE06's thermodynamic levels in two silicate glasses failed against redox potentials in melts: under 80% of pairs were in order, and changes were worse than predicting none. A melt compensates each charge and these cells don't, and the errors follow the defect's charge, by about 1 eV for each unit.", "definitions": "A level is the Fermi level at which two relaxed charges are equal in energy, whatever barrier lies between them. A vertical level keeps the atoms of its first charge, and has no attraction between electron and hole. Each method's edges are its own highest filled and lowest empty levels of the same cell with nothing added. They can be tail states, and they and the film's own traps can lie on the miscoordinated atoms that a fast quench leaves. U is the level at which a charge gains an electron less that at which it loses one. It is given only at sites where every carrier is on or beside the defect, and the spin on the Be changes in both steps with no bond between anions made or broken, so its mean needn't be the difference of the mean levels. A carrier counts as spread if under about half of it lies in a sphere of 15 atoms' volume. So small a cell can't hold a shallow, hydrogen-like state. A state with no unpaired electron is spin-restricted. Each method has its own state of each charge, which is the lowest that it found, except that one with a spread carrier has to be 0.7 eV lower to count, and one with a carrier trapped elsewhere 0.5 eV. Charges that weren't tried can be lower, as the film itself can trap further carriers. A bond is any contact within 0.45 Å of the covalent radii's sum that no third atom bridges at over 80°. Formation energies have the Fermi level at the method's own valence edge, and exchange atoms with hcp Be and hcp Y. They leave out what the glass itself gained, where undoing the defect shows a gain. If the Be held all the change, its formal valence would be the charge plus 3. An atom's spin or share is that in its Voronoi cell.", "charges_tried": ["0", "−1"], "site": "4 of 6", "place_angstrom": [3.85, 8.34, 5.41], "bonds_of_the_Y_that_was_there_in_r2scan": "O at 2.16, O at 2.19, O at 2.26, O at 2.31, O at 2.40, O at 2.80 Å", "the_host_cells_atoms_by_number_of_bonds_in_r2scan": {"O": {"3": 7, "4": 48, "5": 8}, "Y": {"5": 6, "6": 29, "7": 7}}, "structure_before_relaxing_made_from_the_r2scan_host": {"lattice_angstrom": [[11.594, -0.158, -0.03], [-0.158, 11.712, -0.091], [-0.03, -0.091, 11.628]], "positions_angstrom": {"O1": [4.39, 6.68, 3.9], "O2": [10.88, 5.79, 2.07], "O3": [1.93, 5.05, 7.48], "O4": [9.68, 0.1, 11.37], "O5": [0.72, 8.98, 9.62], "O6": [5.37, 1.79, 9.56], "O7": [0.29, 10.9, 3.52], "O8": [0.18, 8.76, 1.19], "O9": [7.73, 2.77, 11.01], "O10": [10.01, 2.57, 5.03], "O11": [1.14, 5.57, 4.32], "O12": [6.66, 1.87, 1.87], "O13": [0.48, 2.6, 2.66], "O14": [7.68, 0.02, 6.76], "O15": [8.54, 6.79, 9.41], "O16": [3.58, 3.66, 2.06], "O17": [2.38, 5.71, 10.26], "O18": [1.54, 11.53, 9.18], "O19": [6.56, 8.72, 9.88], "O20": [8.72, 8.84, 0.97], "O21": [1.76, 1.7, 5.58], "O22": [1.97, 10.77, 6.44], "O23": [4.76, 10.24, 6.23], "O24": [10.82, 11.15, 5.95], "O25": [6.28, 10.77, 0.53], "O26": [9.21, 3.2, 2.23], "O27": [9.63, 9.56, 9.36], "O28": [0.84, 0.33, 0.73], "O29": [6.23, 0.5, 4.26], "O30": [7.48, 0.05, 9.66], "O31": [5.68, 4.64, 11.5], "O32": [7.42, 6.74, 3.65], "O33": [5.56, 7.8, 0.81], "O34": [5.82, 6.02, 9.13], "O35": [4.19, 10.88, 9.27], "O36": [10.77, 8.25, 3.87], "O37": [3.43, 8.11, 9.63], "O38": [5.31, 9.52, 3.33], "O39": [3.22, 0.29, 3.03], "O40": [2.27, 8.83, 3.68], "O41": [8.28, 9.53, 3.79], "O42": [7.39, 3.72, 4.83], "O43": [11.19, 6.35, 10.61], "O44": [7.76, 6.03, 6.47], "O45": [10.81, 8.04, 6.69], "O46": [4.17, 4.03, 8.59], "O47": [10.67, 3.0, 10.52], "O48": [2.32, 2.97, 11.19], "O49": [10.62, 0.36, 8.65], "O50": [9.75, 0.49, 2.88], "O51": [7.94, 8.93, 6.53], "O52": [10.19, 5.5, 5.2], "O53": [8.29, 3.45, 8.44], "O54": [8.42, 5.64, 0.22], "O55": [2.51, 6.45, 1.53], "O56": [10.79, 5.18, 8.13], "O57": [5.07, 7.06, 6.66], "O58": [4.27, 4.22, 5.29], "O59": [1.73, 2.42, 8.47], "O60": [4.15, 0.89, 0.37], "O61": [2.11, 7.94, 6.68], "O62": [3.02, 9.3, 0.65], "O63": [4.23, 1.31, 7.05], "Y64": [3.68, 6.21, 8.37], "Y65": [5.33, 0.02, 2.38], "Y66": [9.11, 1.6, 9.6], "Y67": [3.55, 0.23, 5.35], "Y68": [3.92, 8.02, 2.21], "Y69": [0.77, 7.26, 2.89], "Y70": [1.0, 4.16, 9.49], "Y71": [9.22, 10.59, 7.34], "Y72": [4.72, 9.48, 10.86], "Y73": [3.13, 3.23, 6.86], "Y74": [3.54, 4.79, 0.21], "Y75": [6.14, 3.82, 9.36], "Y76": [6.92, 7.51, 7.88], "Y77": [7.03, 8.42, 2.4], "Y78": [6.1, 5.54, 5.08], "Y79": [0.47, 6.19, 6.41], "Y80": [2.49, 9.68, 8.36], "Y81": [11.37, 10.82, 10.29], "Y82": [10.52, 1.73, 1.11], "Y83": [9.99, 10.01, 2.58], "Y84": [6.73, 6.69, 10.93], "Y85": [9.45, 4.77, 9.9], "Y86": [1.67, 7.62, 11.09], "Y87": [0.85, 0.73, 7.45], "Y88": [3.23, 1.34, 9.87], "Y89": [10.04, 7.06, 0.66], "Y90": [11.47, 1.03, 4.34], "Y91": [8.06, 10.09, 10.83], "Y92": [10.78, 4.19, 3.5], "Y93": [8.01, 1.88, 3.8], "Y94": [0.48, 9.55, 5.36], "Y95": [1.67, 10.49, 1.93], "Y96": [2.44, 1.93, 1.51], "Y97": [6.29, 1.05, 11.37], "Y98": [8.94, 4.13, 6.38], "Y99": [6.71, 10.37, 5.14], "Y100": [7.39, 3.91, 1.21], "Y101": [3.11, 4.91, 3.69], "Y102": [10.52, 7.62, 8.84], "Y103": [9.03, 7.47, 5.1], "Y104": [5.82, 0.15, 8.03], "Be105": [3.85, 8.34, 5.41]}}, "gap_in_hse06_ev": 5.15, "gap_in_r2scan_ev": 4.18, "levels": [{"charges": "0/−1", "above_valence_edge_in_hse06_ev": 0.61, "below_conduction_edge_in_hse06_ev": 4.54, "above_valence_edge_in_r2scan_ev": 0.35, "notes_on_hse06": ["Here the spin changes on the atoms beside the Be, and hardly on the Be itself."]}], "vertical_levels": [{"from_charge": "0", "to_charge": "−1", "above_valence_edge_in_hse06_ev": 2.25, "below_conduction_edge_in_hse06_ev": 2.9}], "states_in_hse06": [{"charge": "0", "unpaired_electrons": 1, "carriers": "on or beside the defect", "lowest_of_the_charges_tried_at_fermi_levels": "below 0.61 eV", "formation_energy_in_r2scan_ev": 4.67, "bonds_of_the_added_Be": "O at 1.52, O at 1.55, O at 1.56 Å", "atoms_with_most_spin": [{"atom": "O61", "spin": 0.48, "from_the_added_atom_angstrom": 1.6, "bonds": "Be at 1.56, Y at 2.27, Y at 2.31 Å"}, {"atom": "O37", "spin": 0.47, "from_the_added_atom_angstrom": 3.4, "bonds": "Y at 2.28, Y at 2.29, Y at 2.29, Y at 2.47 Å"}], "other_minima": [{"uncorrected_energy_over_this_in_hse06_ev": -0.4, "unpaired_electrons": 1, "carriers": "some trapped elsewhere in the film"}, {"uncorrected_energy_over_this_in_hse06_ev": 0.14, "unpaired_electrons": 1}, {"uncorrected_energy_over_this_in_hse06_ev": 0.21, "unpaired_electrons": 1}], "unpaired_electrons_tried_in_either_method": [1], "starts": {"HSE06": 4, "r²SCAN": 13}, "largest_force_ev_per_angstrom": 0.03, "relaxed_positions_of_atoms_that_moved_over_0.15_angstrom": {"O1": [4.78, 6.42, 3.38], "O14": [7.57, -0.46, 6.77], "O32": [7.65, 6.49, 3.47], "O34": [5.92, 6.03, 8.91], "O38": [5.4, 9.59, 3.06], "O40": [2.12, 8.84, 3.57], "O41": [8.21, 9.27, 3.89], "O45": [12.0, 7.85, 6.88], "O51": [9.09, 8.44, 6.97], "O57": [6.03, 8.13, 6.04], "O58": [4.25, 4.55, 5.48], "O61": [3.66, 8.02, 7.34], "O63": [4.35, 1.34, 6.89], "Y64": [3.68, 6.09, 8.54], "Y68": [3.89, 8.09, 2.38], "Y76": [7.24, 7.51, 7.85], "Y77": [6.99, 8.18, 2.36], "Y78": [6.2, 5.52, 4.9], "Y79": [0.44, 5.93, 6.39], "Y83": [9.89, 9.93, 2.69], "Y99": [6.53, 10.19, 5.0], "Y102": [10.62, 7.71, 8.71], "Y103": [9.02, 7.32, 4.99], "Be105": [4.75, 8.79, 6.52]}}, {"charge": "−1", "unpaired_electrons": 0, "lowest_of_the_charges_tried_at_fermi_levels": "above 0.61 eV", "formation_energy_in_r2scan_ev": 5.02, "correction_included_in_hse06_ev": 0.31, "bonds_of_the_added_Be": "O at 1.51, O at 1.56, O at 1.59 Å", "unpaired_electrons_tried_in_either_method": [0], "starts": {"HSE06": 1, "r²SCAN": 8}, "largest_force_ev_per_angstrom": 0.041, "relaxed_positions_of_atoms_that_moved_over_0.15_angstrom": {"O1": [4.81, 6.43, 3.38], "O14": [7.57, -0.45, 6.79], "O32": [7.67, 6.49, 3.47], "O34": [5.9, 6.1, 8.91], "O37": [3.4, 8.08, 9.85], "O38": [5.42, 9.6, 3.07], "O40": [2.12, 8.85, 3.59], "O41": [8.23, 9.27, 3.89], "O45": [11.93, 7.84, 6.87], "O51": [9.06, 8.48, 6.96], "O56": [10.73, 5.05, 8.01], "O57": [6.04, 8.1, 5.97], "O58": [4.26, 4.5, 5.41], "O61": [3.57, 7.97, 7.11], "O63": [4.37, 1.35, 6.86], "Y68": [3.9, 8.12, 2.4], "Y76": [7.2, 7.55, 7.83], "Y77": [7.0, 8.18, 2.37], "Y78": [6.2, 5.55, 4.91], "Y79": [0.45, 5.93, 6.38], "Y83": [9.91, 9.93, 2.68], "Y99": [6.54, 10.19, 5.01], "Y101": [3.2, 5.04, 3.68], "Y102": [10.6, 7.72, 8.71], "Y103": [9.03, 7.33, 5.0], "Be105": [4.67, 8.71, 6.4]}}]}